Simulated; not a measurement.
{"formula": "Ca3Pt4Si4", "space_group": "Immm", "property": "relaxed structure and formation energy", "method": {"name": "r²SCAN", "program": "our DFT code", "known_error": "On alloys and other crystals with few anions or none in our tests, it missed measured formation enthalpies by 0.05 eV per atom and volumes by 1.5% on average. Its competing phases and elements may have used any of our builds. Put on one zero, their energies agreed within 0.13 meV per atom in nine of ten, but about one magnetic run in fifty ended in another state."}, "notes": ["A learned potential took the relaxation's first steps, and DFT finished it. No distortion of lower symmetry was looked for, except any that an order of spins or orbitals brings, so the crystal may be unstable against one.", "The values with spin–orbit coupling rest on a further run, with no atom moved. All the others leave it out. In our tests on six compounds, our DFT code and VASP differed by 0.01 eV per atom on average in the coupling's effect on the formation energy.", "The hull is built from a list of measured and predicted phases of these elements, in the same method. Most of those were relaxed by a learned potential and then loosely by DFT, which in a few left the potential's cell as it was.", "In our tests the cohesive energies of 22 transition metals missed by 0.4 eV per atom on average, and a compound carries its elements' errors in proportion.", "The states at the Fermi level are averaged over about 0.1 eV.", "A label such as Ca1 counts that element's sites, in the structure's order.", "The formation energy is relative to fcc Ca, fcc Pt and diamond Si."], "caution": "Some of these results are doubtful; see the notes after them.", "values": {"formation_energy_eV_per_atom": -0.967, "energy_above_hull_meV_per_atom": 78, "cohesive_energy_eV_per_atom": 5.3, "band_gap_eV": 0.0, "states_at_fermi_level_per_eV_per_atom": 0.47, "unenhanced_sommerfeld_coefficient_mJ_per_K2_per_mol_of_atoms": 1.11, "density_g_per_cm3": 7.88, "volume_Å3_per_atom": 19.41, "magnetic_order": "none", "formation_energy_with_spin_orbit_eV_per_atom": -0.954, "band_gap_with_spin_orbit_eV": 0.0, "states_at_fermi_level_with_spin_orbit_per_eV_per_atom": 0.48, "dimensions_of_bonding": 3, "is_polar": false, "nearest_neighbours_Å": {"Pt–Si": 2.34, "Ca–Pt": 3.07, "Ca–Si": 3.18}, "neighbours": {"Ca1": "4 Si at 3.22 Å and 8 Pt at 3.26 Å", "Ca2": "6 Pt (2 at 3.07 and 4 at 3.22 Å) and 8 Si (4 at 3.18, 2 at 3.23 and 2 at 3.29 Å)", "Pt1": "2 Si at 2.34 Å (125° apart), 1 Pt at 2.70 Å and 6 Ca (2 at 3.07 and 4 at 3.26 Å)", "Pt2": "5 Si (1 at 2.39, 2 at 2.43 and 2 at 2.45 Å) and 4 Ca at 3.22 Å", "Si1": "4 Pt (2 at 2.43 and 2 at 2.45 Å), 4 Si at 2.97 Å and 4 Ca (2 at 3.23 and 2 at 3.29 Å)", "Si2": "3 Pt (2 at 2.34 and 1 at 2.39 Å) and 6 Ca (4 at 3.18 and 2 at 3.22 Å)"}, "lowest_mixture_of_other_formulas": [{"formula": "CaPtSi", "space_group": "P2_13", "share_of_atoms": 0.545, "formation_energy_eV_per_atom": -1.071, "structure_is_from": "the Materials Project"}, {"formula": "CaPt2Si2", "space_group": "P4/nmm", "share_of_atoms": 0.455, "formation_energy_eV_per_atom": -1.013, "structure_is_by_analogy": true}], "energy_above_that_mixture_meV_per_atom": 78}, "structure": {"cell": {"a": 4.152, "b": 4.243, "c": 24.247}, "sites": [["Ca", "2a", 0, 0, 0], ["Ca", "4j", 0.5, 0, 0.1471], ["Pt", "4i", 0, 0, 0.4442], ["Pt", "4j", 0.5, 0, 0.3014], ["Si", "4i", 0, 0, 0.249], ["Si", "4j", 0.5, 0, 0.4]], "relaxed_in": "r²SCAN", "before_relaxation": {"source": "a calculated one from the Alexandria database", "space_group": "Immm", "cell": {"a": 4.178, "b": 4.27, "c": 24.36}, "sites": [["Ca", "2a", 0, 0, 0], ["Ca", "4j", 0.5, 0, 0.1471], ["Pt", "4i", 0, 0, 0.4441], ["Pt", "4j", 0.5, 0, 0.3012], ["Si", "4i", 0, 0, 0.2487], ["Si", "4j", 0.5, 0, 0.3997]]}}, "notes_on_the_results": {"notes": ["Another structure of this formula, one from Alexandria in space group Immm too but with its atoms arranged differently, lies 60 meV per atom below the crystal. That structure has a formation energy of −1.027 eV per atom and 19.2 Å³ per atom, and is listed with 11 atoms in its primitive cell. On its own mesh of k-points, that structure's gap is zero in r²SCAN.", "No lower state came from starting with parallel spins."]}, "run_times": {"relaxation_and_ground_state": ["The learned potential PET-MAD, first guess at the structure, which DFT may not use (11 atoms): 14 s on 4 vCPUs (AMD EPYC).", "Our DFT code, r²SCAN single point, 5 runs (11 atoms): from 12 s (144 k-points, light settings) to 38 s (400 k-points) on 4 vCPUs (Intel Xeon), summing to 2.0 min.", "Our DFT code, r²SCAN relaxation, 2 runs (11 atoms): 12 s (200 k-points, 6 steps) and 16 s (400 k-points, 4 steps) on 16 vCPUs (Intel Xeon).", "Our DFT code, r²SCAN single point with band energies (11 atoms, 200 k-points, bands at 186 k-points): 21 s on 16 vCPUs (Intel Xeon).", "Our DFT code, r²SCAN single point with density of states (11 atoms, 147 k-points, 1,176-point k-mesh for the density of states): 21 s on 16 vCPUs (Intel Xeon).", "Our DFT code, r²SCAN+SOC single point with density of states (11 atoms, 147 k-points, 1,176-point k-mesh for the density of states): 41 s on 16 vCPUs (Intel Xeon).", "Together these used 38 vCPU-minutes."]}}